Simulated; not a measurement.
{"formula": "KOsP", "space_group": "P4/nmm", "property": "electric field gradients and quadrupole couplings", "method": {"name": "r²SCAN+rVV10", "program": "dft", "known_error": "These runs use the DFT code's usual PAW data, as the ground state did."}, "notes": ["The gradients are for atoms at rest. Vzz is the tensor's principal value of largest size. A coupling is the size of eQVzz/h, for the isotope's tabulated quadrupole moment Q (Stone, IAEA, INDC(NDS)-0833, 2021).", "Spin–orbit coupling is left out, which can move the gradients at and beside Os. In our tests it moved some heavy elements' by next to nothing, and Bi's in Bi₂Se₃ by over half.", "We haven't compared a gradient at Os with measurement, so the known error doesn't cover it.", "The gradients are those of the magnetic state, whose order, uneven filling of the orbitals or slight distortion can give a site a gradient or an asymmetry that the structure's symmetry forbids. Where it makes a site's atoms differ, the largest is given. An NQR line leaves out the hyperfine field of that order, which would split it."], "caution": "Some of these results are doubtful; see the notes after them.", "structure": {"origin_choice": 2, "cell": {"a": 3.996, "c": 10.275}, "sites": [["K", "2c", 0.25, 0.25, 0.2834], ["Os", "2a", 0.75, 0.25, 0], ["P", "2c", 0.25, 0.25, 0.8821]], "relaxed_in": "r²SCAN+rVV10", "starting_structure": "a calculated one from the Open Quantum Materials Database"}, "values": {"sites": {"K": {"Vzz_1e21_V_per_m2": -1.03, "asymmetry": 0.0, "isotope": "39K", "quadrupole_coupling_size_MHz": 1.51, "highest_NQR_line_MHz": 0.753}, "Os": {"Vzz_1e21_V_per_m2": 24.8, "asymmetry": 0.0, "Vzz_axis": "along c", "isotope": "189Os", "quadrupole_coupling_size_MHz": 517, "highest_NQR_line_MHz": 258}, "P": {"Vzz_1e21_V_per_m2": -2.66, "asymmetry": 0.0}}}, "ground_state": {"method": "r²SCAN+rVV10", "program": "dft", "energy_above_hull_meV_per_atom": 1, "magnetic_order": "ferromagnetic", "kind_of_order_is_decided_in_this_method": false}, "notes_on_the_results": {"notes": ["At K and P, a coarser mesh of k-points may change the gradient by up to a quarter, or by 0.04 × 10²¹ V/m² where it is small.", "The remaining notes are on the crystal's structure and ground state.", "The magnetic order is undecided, since the lowest states are too close to rank with confidence. DFT often gives a metal weak moments that the real one lacks, so this one's may not be real."]}, "run_times": {"this_property": ["r²SCAN+rVV10 single point with electric field gradients (6 atoms, 2,420 k-points, spin-polarised): 6.8 min on 4 vCPUs (Intel Xeon).", "r²SCAN+rVV10 single point with electric field gradients on a coarser k-mesh as a check (6 atoms, 1,152 k-points, spin-polarised): 2.4 min on 4 vCPUs (Intel Xeon).", "Together these used 37 vCPU-minutes."]}}